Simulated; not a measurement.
{"formula": "Cs4Rb2ZnCoO5", "space_group": "Cm", "property": "effective masses", "method": {"name": "r²SCAN+U without spin–orbit coupling or phonons, as the bare bands' conductivity masses, averaged over each edge's carriers at 300 K", "program": "The DFT code and BoltzTraP2 26.3.1"}, "notes": ["A carrier's mass is the harmonic mean over directions.", "The distance to the next band is the least at one k-point, among the states within 0.1 eV of the edge.", "The masses are averaged over magnetic domains.", "The moments are held in their order, which a real crystal may have lost at 300 K. Another order, even of nearly the same energy, can halve or double a heavy mass.", "Values are capped at 50 mₑ. A heavier mass is only rough, and the interpolation's noise can make it far too light.", "These masses can depend strongly on the U, and with the same U two codes differed by a quarter in one of our tests. Real carriers in such a crystal may hop as small polarons, which are left out.", "The remaining notes are on the crystal's structure and ground state.", "In our tests on oxides, the gap in r²SCAN with a U missed measured ones by 0.5 eV on average, and was about as often too wide as too narrow.", "r²SCAN+U can choose the wrong magnetic order, or give one to a crystal that really has none."], "caution": "Some of these results are doubtful; see the notes after them.", "structure": {"cell": {"a": 7.215, "b": 12.256, "c": 7.108, "beta": 93.32}, "sites": [["Cs", "2a", 0, 0, 0], ["Cs", "2a", 0.3246, 0, 0.6215], ["Cs", "4b", 0.1676, 0.262, 0.3183], ["Rb", "4b", 0.1647, 0.2788, 0.8156], ["Zn", "2a", 0.8559, 0, 0.5098], ["Co", "2a", 0.4638, 0, 0.1144], ["O", "2a", 0.6566, 0, 0.3194], ["O", "4b", 0.3785, 0.1326, 0.0313], ["O", "4b", 0.455, 0.3673, 0.6039]], "relaxed_in": "r²SCAN+U (U = 2.3 eV on Co)", "starting_structure": "a calculated one from the Open Quantum Materials Database"}, "values": {"electron_mass_mₑ": 0.45, "electron_masses_by_direction_mₑ": {"along b": 0.41, "along [101]": 0.44, "along [10−1]": 0.52}, "electron_density_of_states_mass_mₑ": 0.44, "effective_density_of_conduction_states_at_300_K_per_cm3": 7.4e+18, "distance_to_the_next_conduction_band_of_its_spin_eV": 0.76, "hole_mass_mₑ": "over 50", "hole_masses_by_direction_mₑ": {"at 12° from [101]": "over 50", "at 11° from [10−1]": "over 50", "along b": "over 50"}, "hole_density_of_states_mass_mₑ": 22, "effective_density_of_valence_states_at_300_K_per_cm3": 2.5e+21, "distance_to_the_next_valence_band_of_its_spin_eV": 0.13}, "ground_state": {"method": "r²SCAN+U", "program": "dft", "energy_above_hull_meV_per_atom": 0, "magnetic_order": "antiferromagnetic", "kind_of_order_is_decided_in_this_method": false}, "notes_on_the_results": {"notes": ["Holes: 390 mₑ at 12° from [101], 590 at 11° from [10−1] and 1100 along b, with a harmonic mean of 590. Their density-of-states mass, with all bands and valleys, is 21.5 mₑ. At the edge's own wavevector, the next band of its spin lies 0.20 eV lower. Among the states within 0.1 eV of the edge, that vertical distance falls to about 0.13 eV.", "The magnetic cell is twice as large as the crystal's primitive cell. That folds the bands, so the next band can be the same one, brought from another wavevector.", "The remaining notes are on the crystal's structure and ground state.", "The crystal's relaxation moved far from the starting structure.", "The magnetic order is undecided, since the lowest states are too close to rank with confidence. The spins lie 7.1 Å or more apart and hardly couple, so they would be paramagnetic at all but the lowest temperatures.", "The gap depends on the order: in r²SCAN+U and on the same k-points, another state, with a net moment of 3.0 μB per formula unit, has a gap that is 0.08 eV narrower."], "on_the_method": {"known_error": "We have no test on magnets or on bands as narrow as its holes', whose masses depend strongly on the functional and the U, and whose real carriers often hop as small polarons."}}, "run_times": {"this_property": ["r²SCAN+U single point with band energies, 5 runs (26 atoms, 64 k-points, spin-polarised): from 1.7 min (bands at 140 k-points) to 7.9 min (bands at 320 k-points) on 16 vCPUs, summing to 24 min.", "BoltzTraP2, band interpolation and Boltzmann transport (26 atoms, 10 bands, 363 irreducible k-points): 5 s on 4 vCPUs (Intel Xeon).", "Together these used 6.4 vCPU-hours."]}}